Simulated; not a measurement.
{"formula": "NbFeOsGa", "space_group": "F-43m", "property": "relaxed structure and formation energy", "method": {"name": "r²SCAN", "program": "dft", "known_error": "On magnetic metals in our tests, it missed measured formation enthalpies by 0.08 eV per atom and volumes by 2% on average. Its competing phases and elements may have used any of our builds. Put on one zero, their energies agreed within 0.13 meV per atom in nine of ten, but about one magnetic run in fifty ended in another state."}, "notes": ["A learned potential took the relaxation's first steps, and DFT finished it. No distortion of lower symmetry was looked for, except any that an order of spins or orbitals brings, so the crystal may be unstable against one.", "The values with spin–orbit coupling rest on a further run, with no atom moved and the spins started along c. All the others leave it out.", "The hull is built from a list of measured and predicted phases of these elements, in the same method. Most of those were relaxed by a learned potential and then loosely by DFT, which in a few left the potential's cell as it was.", "In our tests the cohesive energies of 22 transition metals missed by 0.4 eV per atom on average, and a compound carries its elements' errors in proportion.", "The states at the Fermi level are averaged over about 0.1 eV.", "Our list of phases has no other structure of this formula, so none was compared.", "r²SCAN puts the magnetic metals Cr, Fe and Co too low in energy beside many of their compounds, so one that has been made can seem unstable, most of all where that element is among its competing phases. In our tests, the formation energies of CoSb, Co₂P, Zr₂Co, HfCo₂, FeGe, FeSi and Cr₃Si lay about 0.1 to 0.2 eV per atom above measured ones, but those of Pt's alloys with Cr or Fe (CrPt₃, FePt, FePt₃ and Fe₃Pt) lay about as far below.", "r²SCAN can give a metal moments that are too large, or that the real one lacks, and can choose the wrong order."], "caution": "Some of these results are doubtful; see the notes after them.", "structure": {"cell": {"a": 6.132}, "sites": [["Nb", "4a", 0, 0, 0], ["Fe", "4c", 0.25, 0.25, 0.25], ["Os", "4d", 0.75, 0.75, 0.75], ["Ga", "4b", 0.5, 0.5, 0.5]], "relaxed_in": "r²SCAN", "before_relaxation": {"source": "a calculated one from the Open Quantum Materials Database", "space_group": "F-43m", "cell": {"a": 6.112}, "sites": [["Nb", "4a", 0, 0, 0], ["Fe", "4c", 0.25, 0.25, 0.25], ["Os", "4d", 0.75, 0.75, 0.75], ["Ga", "4b", 0.5, 0.5, 0.5]]}}, "values": {"formation_energy_eV_per_atom": -0.194, "energy_above_hull_meV_per_atom": 78, "cohesive_energy_eV_per_atom": 5.71, "band_gap_eV": 0.0, "states_at_fermi_level_per_eV_per_atom": 0.66, "unenhanced_sommerfeld_coefficient_mJ_per_K2_per_mol_of_atoms": 1.57, "density_g_per_cm3": 11.78, "volume_Å3_per_atom": 14.41, "magnetic_order": "antiferromagnetic", "kind_of_order_is_decided_in_this_method": false, "net_moment_μB_per_formula_unit": 0.0, "formation_energy_with_spin_orbit_eV_per_atom": -0.187, "band_gap_with_spin_orbit_eV": 0.0, "states_at_fermi_level_with_spin_orbit_per_eV_per_atom": 0.65, "dimensions_of_bonding": 3, "is_polar": false, "nearest_neighbours_Å": {"Fe–Ga": 2.66, "Nb–Fe": 2.66, "Nb–Os": 2.66}, "neighbours": {"Nb": "4 Fe at 2.66 Å, 4 Os at 2.66 Å and 6 Ga at 3.07 Å", "Fe": "4 Nb at 2.66 Å, 4 Ga at 2.66 Å and 6 Os at 3.07 Å", "Os": "4 Nb at 2.66 Å, 4 Ga at 2.66 Å and 6 Fe at 3.07 Å", "Ga": "4 Fe at 2.66 Å, 4 Os at 2.66 Å and 6 Nb at 3.07 Å"}, "lowest_mixture_of_other_formulas": [{"formula": "Os2NbGa", "space_group": "Fm-3m", "share_of_atoms": 0.5, "formation_energy_eV_per_atom": -0.312, "structure_is_from": "the Materials Project"}, {"formula": "Fe5Ga", "space_group": "C2/m", "share_of_atoms": 0.25, "formation_energy_eV_per_atom": -0.09, "structure_is_by_analogy": true}, {"formula": "Nb3Ga2", "space_group": "P4/mbm", "share_of_atoms": 0.208, "formation_energy_eV_per_atom": -0.449, "structure_is_from": "the Materials Project"}, {"formula": "Fe", "share_of_atoms": 0.042}], "energy_above_that_mixture_meV_per_atom": 78}, "notes_on_the_results": {"notes": ["The formation energy is relative to bcc Nb, ferromagnetic bcc Fe, hcp Os and α-Ga.", "The magnetic order is undecided, since the lowest states are too close to rank with confidence.", "In its magnetic order, a distortion strains the crystal by up to 0.7%, which is averaged out in the structure that is given."]}, "run_times": {"relaxation_and_ground_state": ["The learned potential PET-OMat, first guess at the structure, which DFT may not use (4 atoms): 7 s on 4 vCPUs (AMD EPYC).", "r²SCAN single point, 9 runs: from 4 s (4 atoms, 8×8×8 k-mesh, light settings) to 52 s (8 atoms, 768 k-points, spin-polarised) on 4 vCPUs (Intel Xeon), summing to 2.1 min.", "r²SCAN relaxation, 5 runs (4 atoms): from 8 s (7×7×7 k-mesh, 5 steps) to 21 s (9×9×9 k-mesh, spin-polarised, 7 steps) on 4 vCPUs (Intel Xeon), summing to 75 s.", "r²SCAN relaxation (8 atoms, 294 k-points, spin-polarised, 6 steps): 17 s on 16 vCPUs (Intel Xeon).", "r²SCAN single point, 2 runs (spin-polarised, light settings): 13 s (4 atoms, 8×8×8 k-mesh) and 53 s (8 atoms, 256 k-points) on 4 vCPUs (Intel Xeon).", "r²SCAN single point with band energies (8 atoms, 768 k-points, bands at 186 k-points, spin-polarised): 38 s on 16 vCPUs (Intel Xeon).", "r²SCAN single point with density of states (8 atoms, 245 k-points, 1,960-point k-mesh for the density of states, spin-polarised): 18 s on 16 vCPUs (Intel Xeon).", "r²SCAN+SOC single point with density of states (8 atoms, 245 k-points, 1,960-point k-mesh for the density of states): 35 s on 16 vCPUs (Intel Xeon).", "Together these used 47 vCPU-minutes."]}}